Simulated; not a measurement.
{"formula": "PdCu5Zn4", "space_group": "C2/m", "property": "Bader charges", "method": {"name": "r²SCAN, with Bader's analysis of the density", "program": "our DFT code", "known_error": "In our tests on over 100 crystals, our DFT code's and VASP's mean charges of an element differed by 0.01 e in the median, and by about 0.3 e at most, in perchlorates, where our DFT code's match a calculation with all the electrons."}, "notes": ["Sites are numbered by element in the order of the structure's list, and are given only where an element's atoms differ by 0.05 e or more.", "A Bader charge is not an oxidation state: in a salt it's usually smaller, and in an alloy it also counts how the atoms share the space.", "Our own script averages the atoms' charges, and gives any maximum of the density on a bond between two like atoms of a non-metal or metalloid to those atoms.", "Electrons between the atoms, as in an electride, count as an atom's unless the density has a maximum there."], "values": {"mean_charges_e": {"Pd": -0.56, "Cu": -0.07, "Zn": 0.23}, "charges_of_unlike_sites_e": {"Cu1": -0.01, "Cu2": -0.12, "Cu3": -0.05, "Zn1": 0.18, "Zn2": 0.27}, "mean_basin_volumes_Å3": {"Pd": 16.4, "Cu": 12.3, "Zn": 12.0}}, "structure": {"cell": {"a": 13.397, "b": 3.701, "c": 5.233, "beta": 103.6}, "sites": [["Pd", "2a", 0, 0, 0], ["Cu", "2c", 0, 0, 0.5], ["Cu", "4i", 0.1997, 0, 0.5993], ["Cu", "4i", 0.3961, 0, 0.2045], ["Zn", "4i", 0.2004, 0, 0.1008], ["Zn", "4i", 0.4019, 0, 0.6905]], "relaxed_in": "r²SCAN", "starting_structure": "a calculated one from the Alexandria database"}, "ground_state": {"method": "r²SCAN", "program": "our DFT code", "energy_above_hull_meV_per_atom": 26, "magnetic_order": "none"}, "run_times": {"this_property": ["Our DFT code, r²SCAN single point with Bader charges (10 atoms, 756 k-points): 25 s on 16 vCPUs (AMD EPYC)."]}}